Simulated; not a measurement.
{"material": "amorphous Si₆₃Al₃₇ oxynitride with 35% N", "family": "silicate glasses and oxynitrides", "design": {"base": "Si", "second": "Al", "second_percent": 37, "third": null, "third_percent": 0, "fourth": null, "fourth_percent": 0, "nitrogen": 35}, "nominal_atomic_percent": {"Al": 14.54, "N": 21.25, "O": 39.46, "Si": 24.76}, "method": "One cell of this glass, which learned potentials quenched from the melt and DFT then relaxed. One cell's values scatter about the glass's. Springs kept the hot anions from pairing. So fast a quench leaves more disorder than a real glass has, and the composition may really crystallise or unmix. VASP then calculated the cells in r²SCAN+rVV10 at one k-point, without spin. A cell counts as relaxed if no force is over 0.15 eV/Å. A learned potential proposes how the ions follow a strain or a field, and directions in which it slides are pinned. That can leave one cell's modulus a fifth too high. The moduli are Voigt's averages, an upper bound. Neighbours are counted within 1.32 times the cation's usual distance to its three nearest anions, and their means are over the cations. The mean bond length averages each kind of bond's median. The formation energy is from the elements' crystals and molecules, whose runs had their own cutoff and k-meshes, with no correction. The electrons' responses are plain r²SCAN's. The spectrum is of independent electrons on a finer mesh, with the empty bands raised by HSE06's shift. Tauc's line is fitted where α is 30,000 to 200,000 per cm, and no gap is given where it ends well below the cells' lowest transitions. The index is at 633 nm, from ε∞ in a finite field, with that spectrum's dispersion.", "check_against_measurements": {"summary": "Against measurements on dense films and bulk glasses of oxides and oxynitrides, this method's mean error, and its root-mean-square error in a change, were: density 1% low and 5% (45 cases); Young's modulus 18% low and 21% (29 cases); index 1% high and 3% (34 cases); dielectric constant κ 3% low and 37% (76 cases); Tauc gap 13% low and 23% (31 cases, and 1 with no value). Over amorphous materials of all sorts, they were 1% high and 2% for 50 bond lengths, and 1% high and 13% for 53 coordination numbers. No formation energy or thermal conductivity was compared.", "properties": {"density": {"bar": "met", "least_change_taken_as_resolved": "12%"}, "Young's modulus": {"bar": "missed, with an error in a change of 21% (23% among films), against a bar of 11% and 64% for predicting no change", "least_change_taken_as_resolved": "26%"}, "refractive index": {"bar": "missed, with an error in a change of 4.1% among films, against a bar of 3.5% and 19% for predicting no change", "least_change_taken_as_resolved": "7%"}, "dielectric constant κ": {"bar": "missed, with an error in a change of 37% (45% among films), against a bar of 15% and 90% for predicting no change", "least_change_taken_as_resolved": "45%"}, "Tauc gap": {"bar": "missed, with an error in a change of 23%, against a bar of 9% and 39% for predicting no change", "least_change_taken_as_resolved": "26%"}, "mean bond length": {"bar": "missed, with an error in a change of 2.7% among films, against a bar of 2% and 22% for predicting no change", "least_change_taken_as_resolved": "4%"}, "mean coordination number": {"bar": "missed, with an error in a change of 13% (15% among films), against a bar of 10% and 69% for predicting no change", "least_change_taken_as_resolved": "17%"}}}, "atoms_in_the_cell": {"Al": 15, "N": 21, "O": 39, "Si": 24}, "density_g_per_cm3": 2.8, "youngs_modulus_gpa": 149.069, "mean_coordination": 4.051, "mean_bond_length_angstrom": 1.736, "formation_energy_ev_per_atom": -2.284, "static_dielectric_constant": 6.637, "refractive_index": 1.737, "tauc_gap_ev": 5.152, "bulk_modulus_gpa": 101.987, "shear_modulus_gpa": 59.324, "electronic_dielectric_constant": 2.958, "hse06_gap_between_levels_at_gamma_ev": 4.164, "failures": [], "structure_from_the_learned_potential": {"cubic_cell_side_angstrom": 10.595, "positions_angstrom": {"Al": [[9.074, 0.955, 5.051], [4.23, 9.006, 7.354], [6.512, 0.824, 0.049], [6.605, 0.444, 6.753], [7.811, 3.851, 5.358], [0.036, 2.912, 10.175], [4.051, 4.616, 0.783], [2.496, 4.247, 8.439], [6.715, 4.996, 7.924], [10.171, 2.341, 7.002], [0.625, 8.152, 5.075], [8.766, 2.114, 1.888], [9.189, 5.37, 3.022], [4.062, 6.787, 9.055], [4.183, 10.327, 9.78]], "N": [[8.083, 6.76, 2.611], [5.835, 6.433, 8.579], [5.767, 0.359, 3.426], [5.357, 10.236, 0.672], [7.767, 2.312, 0.095], [2.835, 5.944, 7.969], [5.917, 5.591, 3.489], [9.979, 1.919, 8.77], [7.689, 10.239, 5.398], [3.399, 2.742, 7.731], [4.599, 6.418, 0.374], [8.103, 10.457, 10.163], [1.289, 6.38, 5.466], [5.169, 8.149, 2.489], [10.153, 6.131, 7.572], [1.163, 1.629, 3.72], [6.525, 3.037, 4.203], [8.618, 0.999, 3.302], [10.432, 2.262, 1.22], [8.076, 3.959, 2.161], [6.373, 7.549, 4.934]], "O": [[3.245, 8.087, 6.331], [3.378, 10.194, 2.468], [2.342, 4.824, 1.075], [0.933, 10.371, 1.708], [7.488, 1.147, 8.0], [3.913, 0.086, 7.816], [9.995, 8.201, 3.809], [9.46, 8.619, 1.105], [6.676, 5.046, 6.106], [0.788, 4.157, 9.084], [7.607, 9.109, 2.896], [4.131, 5.791, 5.61], [3.8, 3.891, 9.804], [8.122, 7.865, 6.969], [10.562, 8.625, 6.641], [2.168, 4.187, 3.602], [5.261, 3.698, 1.695], [5.216, 1.358, 5.991], [2.449, 2.173, 1.745], [6.965, 5.171, 10.555], [8.417, 4.371, 8.032], [2.558, 1.002, 5.835], [7.223, 7.849, 10.542], [5.985, 3.492, 8.288], [9.438, 4.477, 10.316], [2.711, 8.267, 0.963], [1.466, 9.584, 4.605], [3.913, 2.336, 4.003], [9.29, 4.987, 4.892], [10.594, 0.874, 5.951], [9.479, 8.255, 9.146], [8.68, 2.443, 5.952], [0.425, 3.824, 6.534], [4.121, 8.583, 9.044], [2.936, 6.539, 2.794], [5.943, 9.363, 6.941], [5.115, 1.444, 9.579], [2.616, 0.018, 10.419], [0.235, 5.624, 2.529]], "Si": [[0.052, 5.342, 6.036], [6.517, 7.242, 3.185], [4.966, 9.893, 2.248], [7.113, 8.614, 5.991], [1.323, 0.503, 4.961], [0.991, 1.369, 2.009], [3.67, 1.381, 6.86], [5.648, 5.971, 5.135], [9.824, 4.881, 8.677], [7.96, 4.02, 0.405], [5.375, 1.8, 4.301], [6.35, 4.083, 2.839], [8.513, 1.253, 9.273], [6.249, 6.608, 10.204], [3.857, 7.352, 1.702], [2.818, 6.51, 6.352], [1.822, 5.355, 2.506], [9.634, 7.783, 7.607], [8.539, 8.833, 10.359], [7.389, 10.511, 3.655], [2.504, 2.648, 3.318], [4.68, 2.854, 8.876], [8.989, 8.183, 2.584], [2.377, 9.841, 1.209]]}}, "structure_relaxed_by_dft": {"cubic_cell_side_angstrom": 10.58, "positions_angstrom": {"Al": [[9.063, 0.951, 5.044], [4.231, 8.994, 7.352], [6.494, 0.831, 0.046], [6.599, 0.432, 6.755], [7.802, 3.847, 5.374], [0.055, 2.916, 10.169], [4.038, 4.603, 0.784], [2.49, 4.243, 8.418], [6.699, 5.003, 7.905], [10.165, 2.327, 6.997], [0.628, 8.14, 5.069], [8.743, 2.111, 1.879], [9.17, 5.353, 3.027], [4.038, 6.783, 9.047], [4.174, 10.322, 9.761]], "N": [[8.071, 6.741, 2.61], [5.811, 6.437, 8.563], [5.761, 0.355, 3.42], [5.345, 10.227, 0.663], [7.747, 2.314, 0.093], [2.82, 5.944, 7.957], [5.904, 5.584, 3.479], [9.967, 1.926, 8.77], [7.683, 10.215, 5.387], [3.393, 2.746, 7.706], [4.592, 6.409, 0.379], [8.092, 10.445, 10.172], [1.29, 6.372, 5.444], [5.159, 8.14, 2.481], [10.156, 6.122, 7.565], [1.166, 1.627, 3.718], [6.521, 3.031, 4.202], [8.611, 0.991, 3.292], [10.41, 2.263, 1.223], [8.059, 3.954, 2.157], [6.359, 7.541, 4.921]], "O": [[3.251, 8.085, 6.316], [3.368, 10.179, 2.461], [2.333, 4.819, 1.083], [0.922, 10.355, 1.706], [7.482, 1.134, 8.0], [3.935, 0.096, 7.812], [9.974, 8.186, 3.816], [9.454, 8.594, 1.104], [6.66, 5.043, 6.091], [0.798, 4.152, 9.074], [7.593, 9.082, 2.892], [4.118, 5.775, 5.605], [3.784, 3.892, 9.786], [8.122, 7.841, 6.954], [10.557, 8.618, 6.634], [2.172, 4.184, 3.61], [5.257, 3.688, 1.684], [5.221, 1.352, 5.982], [2.447, 2.174, 1.738], [6.96, 5.175, 10.533], [8.392, 4.377, 8.007], [2.578, 0.967, 5.821], [7.209, 7.843, 10.529], [5.972, 3.498, 8.269], [9.422, 4.467, 10.288], [2.698, 8.251, 0.959], [1.472, 9.561, 4.583], [3.91, 2.334, 4.003], [9.275, 4.976, 4.894], [0.005, 0.861, 5.948], [9.465, 8.248, 9.135], [8.674, 2.435, 5.947], [0.426, 3.818, 6.536], [4.102, 8.575, 9.042], [2.924, 6.54, 2.801], [5.943, 9.338, 6.94], [5.101, 1.456, 9.57], [2.599, 0.023, 10.392], [0.227, 5.614, 2.537]], "Si": [[0.059, 5.337, 6.024], [6.507, 7.237, 3.17], [4.958, 9.879, 2.237], [7.112, 8.592, 5.98], [1.327, 0.492, 4.953], [0.983, 1.371, 2.008], [3.674, 1.38, 6.845], [5.632, 5.963, 5.123], [9.813, 4.86, 8.649], [7.942, 4.019, 0.4], [5.373, 1.797, 4.291], [6.341, 4.076, 2.837], [8.51, 1.246, 9.271], [6.232, 6.607, 10.183], [3.848, 7.341, 1.702], [2.809, 6.509, 6.342], [1.814, 5.351, 2.518], [9.634, 7.766, 7.602], [8.528, 8.824, 10.348], [7.384, 10.489, 3.644], [2.501, 2.646, 3.315], [4.668, 2.859, 8.859], [8.98, 8.157, 2.58], [2.365, 9.827, 1.2]]}}, "run_times": ["melt and quench on the learned potential PET-MAD-S 1.6 (with VASP's single points, to correct its pressure), 6 runs (97 to 102 atoms): 5,309 to 6,424 s each on 4 vCPUs (AMD EPYC).", "r²SCAN+rVV10 relaxation in VASP, 6 runs (97 to 102 atoms): 246 to 646 s each on 16 vCPUs (AMD EPYC).", "r²SCAN response to a field in VASP, 4 runs (97 to 102 atoms): 737 to 1,071 s each on 16 vCPUs (AMD EPYC).", "r²SCAN+rVV10 force constants in VASP, 4 runs (97 to 102 atoms): 348 to 717 s each on 16 vCPUs (AMD EPYC, Intel Xeon).", "r²SCAN+rVV10 elastic constants in VASP, 6 runs (97 to 102 atoms): 545 to 741 s each on 16 vCPUs (AMD EPYC, Intel Xeon).", "HSE06 levels in VASP, 4 runs (97 to 102 atoms): 105 to 130 s each on 16 vCPUs (AMD EPYC).", "r²SCAN optical spectrum in VASP, 4 runs (97 to 102 atoms): 388 to 461 s each on 16 vCPUs (AMD EPYC, Intel Xeon)."]}